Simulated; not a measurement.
{"formula": "Y2MgRu", "space_group": "P4/mmm", "property": "plasma frequency and Fermi velocity", "method": {"name": "r²SCAN", "program": "The DFT code and BoltzTraP2 26.3.1", "known_error": "In our tests on 28 metals, its plasma frequencies missed the measured ones by 13% in the median and were mostly too high, most of all in the magnets Fe and FeSn, at 1.7 and 2.6 times the measured."}, "notes": ["BoltzTraP2 interpolated the bands from 495 irreducible k-points. The sums over the Fermi surface are at 300 K, without spin–orbit coupling. The plasma frequency is Drude's, unscreened. All electrons are taken to have one mean free path λ, which isn't calculated. Correlations that make electrons heavier are left out."], "structure": {"cell": {"a": 3.44, "c": 8.188}, "sites": [["Y", "2g", 0, 0, 0.3], ["Mg", "1c", 0.5, 0.5, 0], ["Ru", "1d", 0.5, 0.5, 0.5]], "relaxed_in": "r²SCAN", "starting_structure": "a calculated one from the Open Quantum Materials Database"}, "values": {"plasma_frequency_eV": 3.64, "rms_fermi_velocity_1e5_m_per_s": 4.61, "resistivity_times_mean_free_path_1e-16_ohm_m2": 18.6, "lowest_plasma_frequency_eV": 3.28, "highest_plasma_frequency_eV": 4.26, "resistivity_times_mean_free_path_along_best_axis_1e-16_ohm_m2": 13.8, "resistivity_times_mean_free_path_along_worst_axis_1e-16_ohm_m2": 22.4}, "ground_state": {"method": "r²SCAN", "program": "dft", "energy_above_hull_meV_per_atom": 0, "magnetic_order": "none"}, "notes_on_the_results": {"notes": ["The plasma frequency is 3.28 eV in the ab plane and 4.26 along c, with a root mean square of 3.64. On their own k-mesh, these sums have 0.58 states per eV and atom at the Fermi level.", "The resistivity times λ is 22.4 × 10⁻¹⁶ Ω m² in the ab plane and 13.8 along c, with a harmonic mean of 18.6."]}, "run_times": {"this_property": ["r²SCAN single point with band energies, 5 runs (4 atoms, 432 k-points): from 9 s (bands at 84 k-points) to 18 s (bands at 320 k-points) on 4 vCPUs (AMD EPYC), summing to 68 s.", "BoltzTraP2, band interpolation and Boltzmann transport, 3 runs (4 atoms, 5 bands): from 6 s (84 irreducible k-points) to 10 s (495 irreducible k-points) on 4 vCPUs (AMD EPYC), summing to 23 s.", "Together these used 6.1 vCPU-minutes."]}}